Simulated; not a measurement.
{"formula": "Ba2Pt2Ag", "space_group": "Immm", "property": "optical response and colour of a metal", "method": {"name": "r²SCAN", "program": "dft", "known_error": "In our tests on 21 metals, its reflectance near 633 nm missed the measured one by 4 percentage points in the median, but by 19 to 28 in copper, TiN and AuAl₂, and in an earlier test by 38 in VN."}, "notes": ["The spectrum is that of independent particles, without local fields or spin–orbit coupling. The free electrons' damping isn't calculated, but taken as 0.1 eV. The transitions between bands are smeared by 0.1 eV, and their lifetimes, which would smooth peaks and dips, are left out.", "A reflectance is a flat surface's at normal incidence, and the colour is that of its mirror reflection in daylight. They and ε are means over polarisations. The film is free-standing and has that mean ε, and the sunlight is AM1.5G. The sphere is far smaller than the wavelength, and a value for a range is a mean over photon energy.", "r²SCAN puts the filled d bands of Ag too high, so any transitions from them begin too low, in a true metal by some tenths of an eV.", "The lowest plasmon is taken as the first energy at which ε₁ rises through zero with an ε₂ under 2, or under 5 if that zero is sharp. The strongest peak of energy loss can lie far higher. Over 8 eV ε₁ often grazes zero, so the plasmon can be many eV wide, and another zero could have counted. Its energy hasn't been tested against measurement."], "structure": {"cell": {"a": 4.844, "b": 5.736, "c": 9.483}, "sites": [["Ba", "4i", 0, 0, 0.3059], ["Pt", "4g", 0, 0.2531, 0], ["Ag", "2b", 0, 0.5, 0.5]], "relaxed_in": "r²SCAN", "starting_structure": "a calculated one from the Alexandria database"}, "values": {"unscreened_plasma_energy_of_free_electrons_eV": 3.42, "least_unscreened_plasma_energy_over_polarisations_eV": 2.15, "polarisation_of_plasmon_and_onset": "along b", "lowest_plasmon_eV": 19.78, "interband_onset_eV": null, "reflectance_percent": {"450 nm": 41, "550 nm": 45, "633 nm": 43, "650 nm": 43}, "permittivity_at_633_nm": {"ε1": 4.2, "ε2": 14}, "interband_ε2": {"0.5 eV": 18, "0.75 eV": 24, "1 eV": 20, "1.25 eV": 12, "1.5 eV": 9.9, "2 eV": 14, "3 eV": 9.2, "5 eV": 6.0}, "colour_CIELAB": {"L*": 72, "a*": -2, "b*": 3, "C*": 3}, "sunlight_absorbed_by_an_opaque_piece_percent": 54, "daylight_through_a_10_nm_film_percent": 35, "width_of_hyperbolic_range_eV": 0.0, "absorption_of_a_small_sphere_in_water_um2_per_um3": {"400 to 700 nm": 17, "700 to 1350 nm": 7.1}, "mean_interband_ε2_from_800_to_2500_nm": 17}, "ground_state": {"method": "r²SCAN", "program": "dft", "energy_above_hull_meV_per_atom": 28, "magnetic_order": "none"}, "notes_on_the_results": {"notes": ["The free electrons' plasma energy is 3.42 eV (3.4 along a, 4.3 along b and 2.2 along c). The plasmon is given for light polarised along b, where the crystal conducts best. That polarisation's ε₁ first rises through zero at 0.71 eV, but with an ε₂ of 36 that is too damped to count as a plasmon. The lowest zero that is sharp, or has little loss, is the plasmon at 19.78 eV.", "Up to 8 eV, the mean ε₂ of the transitions between bands has local peaks of 24 at 0.8 eV, 14 at 2.0 eV and 3.6 at 7.1 eV. For light polarised along b, the ε₂ of the transitions between bands is already over 1 at 0.3 eV, the lowest energy that is looked at, so no onset is given. A clear window, in which it stays under 1 just above the plasmon, is looked for only where the plasmon lies under 5 eV.", "At 633 nm, by axis, ε is 2.8 + 19i along a, 1.8 + 15i along b and 8.1 + 7.3i along c. Depending on the polarisation, it reflects 50% along a, 47% along b and 32% along c, a contrast of 19 points by the unrounded values.", "The absorption of a small sphere of it in water has no strong, clear peak between 0.5 and 5 eV, but rises to 89 μm² per μm³ by 5 eV. The sphere's plasmon needs ε₁ near −3.5 and a small ε₂.", "From 2.13 eV to 4.66 eV, ε₁ is negative for one polarisation and positive for another, and that is the widest of several such stretches. But to count as hyperbolic it has to be larger in size than ε₂ in both, and no such range is 0.05 eV wide. Within that stretch it comes nearest at 4.23 eV, where ε is −2.2 + 8.5i along a, −2.4 + 5.9i along b and 5.1 + 13i along c."]}, "run_times": {"this_property": ["r²SCAN single point with independent-particle optics (5 atoms, 480 k-points, 240-point k-mesh for the optics, 95 bands, k·p interpolation between the k-points): 72 s on 4 vCPUs (AMD EPYC)."]}}